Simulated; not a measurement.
{"material": "amorphous Al₅₀Si₃₉Mg₁₁ oxide", "nominal_atomic_percent": {"Al": 18.94, "Mg": 4.17, "O": 62.12, "Si": 14.77}, "how_its_cells_were_made": "The learned potential PET-MAD-S 1.6 cooled 6 melts of about 100 atoms (starting temperature 3500 to 4300 K) at 78 to 94 K/ps, with its pressure corrected to DFT's, to 45% of their starting temperature, and then to 300 K in a few ps. VASP, in r²SCAN+rVV10 without spin, then relaxed each glass's atoms and volume at 0 K. Springs kept the hot anions from pairing. So fast a quench leaves more disorder than a real glass has, and the composition may really crystallise or unmix.", "cell": "Number 5 of 6. One cell's values scatter about the glass's.", "atoms_in_the_cell": {"Al": 18, "Mg": 4, "O": 61, "Si": 15}, "structure": {"method": "A learned potential's quench, last relaxed in r²SCAN+rVV10 by our DFT code.", "cubic_cell_side_angstrom": 10.453, "positions_angstrom": {"Al": [[8.47, 1.35, 7.39], [2.39, 8.24, 6.52], [0.87, 1.75, 6.45], [7.07, 8.14, 0.23], [8.54, 7.83, 2.67], [5.36, 7.18, 7.28], [0.3, 4.47, 6.38], [8.48, 4.09, 8.55], [6.84, 0.92, 0.97], [0.54, 10.06, 8.05], [3.31, 3.31, 5.12], [10.41, 5.07, 2.87], [9.59, 1.42, 10.12], [1.83, 6.12, 4.33], [3.52, 0.37, 7.87], [9.54, 2.05, 4.54], [4.72, 6.28, 0.01], [1.15, 8.48, 3.11]], "Mg": [[3.93, 10.19, 4.76], [8.94, 9.04, 5.15], [1.68, 6.45, 0.71], [9.85, 7.02, 8.1]], "O": [[1.36, 1.8, 2.26], [0.98, 4.35, 1.6], [7.27, 2.13, 6.41], [5.0, 8.79, 4.06], [7.74, 7.51, 4.28], [8.75, 8.35, 6.89], [7.65, 4.92, 4.4], [10.29, 10.08, 9.72], [5.01, 4.37, 10.26], [8.48, 1.28, 0.94], [1.96, 7.73, 4.89], [7.88, 7.94, 9.14], [6.76, 8.27, 2.07], [1.19, 6.59, 2.74], [6.73, 3.85, 8.27], [3.16, 1.73, 4.25], [0.22, 7.31, 9.92], [9.9, 8.61, 3.55], [8.86, 8.53, 1.0], [0.41, 5.14, 4.66], [2.18, 9.93, 3.53], [0.65, 1.23, 4.65], [5.48, 1.93, 0.69], [4.66, 3.8, 2.38], [8.98, 2.37, 8.72], [3.8, 6.14, 1.61], [5.08, 7.98, 10.26], [9.86, 2.86, 6.09], [3.72, 10.17, 9.46], [1.5, 5.57, 7.26], [9.36, 3.37, 3.32], [8.78, 4.83, 10.1], [9.99, 0.5, 6.9], [9.0, 6.03, 2.1], [6.76, 6.33, 0.57], [6.45, 0.2, 2.71], [7.76, 0.01, 8.2], [5.51, 6.14, 8.71], [4.77, 1.51, 7.52], [4.38, 9.61, 1.62], [6.05, 8.73, 7.38], [3.0, 2.94, 0.55], [8.41, 0.6, 4.49], [3.91, 4.42, 7.86], [7.34, 4.12, 1.76], [4.96, 3.28, 5.6], [1.85, 3.24, 6.11], [2.95, 6.12, 9.62], [3.56, 7.03, 7.19], [3.2, 4.96, 4.12], [6.12, 6.26, 6.07], [6.36, 9.95, 0.03], [5.57, 6.06, 3.51], [1.8, 0.9, 7.76], [3.36, 9.69, 6.51], [5.67, 0.76, 5.13], [9.45, 5.09, 7.46], [0.58, 2.33, 10.31], [6.91, 2.5, 3.63], [1.08, 8.78, 1.34], [1.0, 8.49, 7.53]], "Si": [[5.56, 9.16, 2.66], [6.75, 6.27, 4.63], [7.76, 3.8, 3.27], [10.34, 8.67, 0.26], [1.45, 2.88, 1.04], [2.89, 5.72, 8.04], [5.67, 2.02, 6.31], [4.75, 9.54, 0.02], [4.33, 5.3, 2.88], [6.88, 0.98, 4.09], [7.98, 5.34, 0.9], [7.58, 8.91, 7.88], [5.37, 4.53, 8.61], [1.85, 1.04, 3.56], [4.55, 3.18, 0.88]]}}, "density": {"method": "The volume that VASP's r²SCAN+rVV10 gave after the learned potential's quench.", "known_error": "It was 4% from the measured density (root mean square) in 45 oxide glasses and dense films.", "g_per_cm3": 2.88}, "thermal_conductivity": {"method": "Calculated by the harmonic theory of Allen and Feldman, in r²SCAN+rVV10 without spin, by our plane-wave PAW DFT code. That relaxed the cell's atoms again at its volume, to 0.003 eV/Å, and found its force constants by perturbation theory, at 500 eV and Γ. They were interpolated to 4×4×4 wavevectors, with the long-ranged forces of the Born charges. A mode's diffusivity sums its couplings to the others by the heat flux, and we gave that sum's delta function a Gaussian's standard deviation of 1.5 meV, which is four spacings of the lower half of the modes. The modes have Bose–Einstein statistics, and the structure is frozen at every temperature. Anharmonicity, the long free paths of sound waves, any electrons' heat and a film's interfaces are left out.", "known_error": "It usually reads low, and it failed its check on films. For about 55 bulk oxide glasses at room temperature, it gave a median 0.8 of the measured value, and 0.65 to 1.1 for eight in ten. About a quarter of those were measured as diffusivities, which we multiplied by our own heat capacities. For 19 oxide and nitride films the median was 0.8 too, but that range was 0.5 to 1.6, and it predicted the changes between one laboratory's films no better than assuming none. In–Zn and In–Ga–Zn oxides read 0.45 to 0.75, and no oxide of Hf or Zr could be checked. Other temperatures are nearly unchecked, and the cold values can be much lower still, as Si₃N₄'s was at 100 K.", "at_300_k_w_per_m_k": 1.15, "along_x_y_and_z_at_300_k_w_per_m_k": [1.15, 1.14, 1.16], "by_temperature_w_per_m_k": {"100 K": 0.499, "150 K": 0.744, "200 K": 0.923, "250 K": 1.05, "300 K": 1.15, "400 K": 1.28, "500 K": 1.35, "600 K": 1.4}}, "dielectric_response": {"method": "Perturbation theory in r²SCAN+rVV10 by our DFT code, on a shifted 2×2×2 mesh, with the ions' part from the harmonic modes at Γ. One soft mode can dominate that part in a cell.", "known_error": "These weren't themselves checked against measurements. In 356 oxide cells both constants were a median 2% above those of a method in VASP, whose static constant erred by about 25% against measured oxides. That one was 1.6 to 1.8 times too high for five of nine films with much La or Zr, and only 0.4 to 0.6 of the four highest measured constants, those of Nb₂O₅, SrTa₂O₆, LaLuO₃ and a bismuth borate.", "electronic_dielectric_constant": 2.61, "static_dielectric_constant": 7.17, "mean_born_charges_e": {"Al": 2.76, "Mg": 2.1, "O": -1.73, "Si": 3.15}}, "run_times": ["r²SCAN+rVV10 relaxation, perturbation theory with a field and Allen–Feldman sums in our DFT code (98 atoms): 353 s on 16 vCPUs (AMD EPYC)."]}